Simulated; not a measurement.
{"guest": "Ru", "face": "CoSi(100)", "about": "Ru in place of Si, from the face inwards. That bears on whether it gathers at the face of a growing film of CoSi, or is buried in it. The face was cut from the crystal with a = 4.42 Å, with Co and Si outermost. In r²SCAN+rVV10 a thinner clean slab has a lower magnetic state, which isn't used.", "method": "Plane-wave PAW DFT in VASP 6.6.1, with its usual datasets at 450 eV. rev-vdW-DF2 made the structures, from the proposals of the learned potential PET-MAD. RPBE, BEEF-vdW and r²SCAN+rVV10 are single points on those, with all lengths scaled to each one's own lattice. The face is an ideal one, in a small cell with no other defect, and energies are electronic unless they say otherwise. The slab is Co40Si40, 9.7 Å thick with its lowest 24 atoms held, in a cell of 0.78 nm² by 23.3 Å. Its k-mesh is 3×3 for structures and 4×4 shifted for energies, which are extrapolated from a Gaussian smearing of 0.2 eV, and have a dipole correction. The slab's runs have no spin, and each state was tested for a magnet from one start in rev-vdW-DF2. Against rev-vdW-DF2's, lengths are +0.9% in RPBE, +0.3% in BEEF-vdW, -0.9% in r²SCAN+rVV10. The guest is counted from solid Ru, and the atom that it replaces from solid Si, which needn't be in equilibrium with this compound.", "search": "One Si atom was replaced in each of 4 of its planes. At each site, PET-MAD relaxed 32 starts up to 1.5 Å off the site, and DFT the lowest one or two that stayed within 2.4 Å of it and left the other atoms on theirs. Any structure in which whole planes of the film had slid was set aside, even if lower, since these values are for the unfaulted film. The guest may be lower between the atoms, on top of the face, or where a neighbour has filled the site, none of which is sought here, and nor is any barrier.", "known_errors": ["Our check against measurements, mostly quoted ones, had only lone atoms in pure metals, with no halogen and only two on a lattice site. It added the interstitials' zero-point energies. For the deepest H's energy against the enthalpy of solution in the bulk, in 14 cases (H), rev-vdW-DF2 was off by a mean 0.11 eV (24% of their mean size), and by 21% in the changes between them, which met our mark. The first figure is 42% in RPBE, 52% in BEEF-vdW and 23% in r²SCAN+rVV10. For the face's state against the deepest, beside the enthalpy of segregation, in 15 cases (C, S, Si and H), rev-vdW-DF2 was off by a mean 0.29 eV (23% of their mean size), and by 56% in the changes between them, which missed our mark. The first figure is 25% in RPBE, 25% in BEEF-vdW and 30% in r²SCAN+rVV10. Those on a lattice site were off by 0.70 eV (50%) and 0.75 eV (79%), against measurements that we had marked beforehand as weak.", "In random samples, the differences between a case's states and tops moved by a mean 0.01 eV (1% of their mean size) and at most 0.10 eV, in 174 cases, with two more k-points each way in rev-vdW-DF2. Lone atoms' formation energies then moved by a mean 0.01 eV (1% of their mean size) and at most 0.14 eV, in 171 cases. The Bader charges' grid wasn't tested.", "Our DFT code, a second code with its own datasets, differed on the energies between states and tops by a mean 0.02 eV (1% of their mean size) and at most 0.14 eV, in 122 cases, and in r²SCAN+rVV10 by a mean 0.02 eV (1% of their mean size) and at most 0.15 eV, in 122 cases. It didn't repeat the formation energies.", "On lattice sites, a larger slab moved those differences in rev-vdW-DF2 by a mean 0.11 eV (13% of their mean size) and at most 0.53 eV, in 18 cases, and the formation energies by a mean 0.09 eV (5% of their mean size) and at most 0.59 eV, in 20 cases.", "Between the atoms, a larger slab moved those differences in rev-vdW-DF2 by a mean 0.08 eV (4% of their mean size) and at most 0.37 eV, in 9 cases, and the formation energies by a mean 0.05 eV (4% of their mean size) and at most 0.20 eV, in 9 cases.", "With three times the starts, on the same potential, 1 of 119 states and 1 of 15 tops were new or over 0.05 eV lower."], "sites": [{"site_under_the_outermost_atoms_Å": 0.0, "the_guest_lies": "in the site", "formation_energy_eV": {"rev-vdW-DF2": 2.26, "RPBE": 2.09, "BEEF-vdW": 2.09, "r²SCAN+rVV10": 2.37, "range": "0.28 eV, 13% of their mean size", "signs": "agree"}, "energy_over_that_at_4.4_Å_eV": {"rev-vdW-DF2": -0.44, "RPBE": -0.53, "BEEF-vdW": -0.59, "r²SCAN+rVV10": -0.61, "range": "0.17 eV, 31% of their mean size", "signs": "agree"}, "in_rev-vdW-DF2": {"move_off_the_site_Å": 0.22, "height_over_the_clean_face's_outermost_atoms_Å": 0.13, "nearest_neighbours_Å": {"Co": [2.38, 2.42, 2.44, 2.47, 2.51], "Si": [2.59, 2.67, 2.74]}, "bader_charge_e": -0.15, "largest_move_of_a_film_atom_Å": 0.08, "it_and_its_neighbours_Å": "Ru 0.00 0.00 0.13; Co 2.14 -0.03 -0.91; Co -1.01 2.19 -0.06; Co -1.02 -2.20 -0.11; Co -0.10 -0.96 -2.15; Co -2.31 -0.06 -0.84; Si 1.23 2.16 -0.59; Si 1.21 -2.27 -0.58; Si -0.91 1.27 -2.11"}}, {"site_under_the_outermost_atoms_Å": 0.6, "the_guest_lies": "in the site", "formation_energy_eV": {"rev-vdW-DF2": 2.04, "RPBE": 1.95, "BEEF-vdW": 1.97, "r²SCAN+rVV10": 2.21, "range": "0.26 eV, 13% of their mean size", "signs": "agree"}, "energy_over_that_at_4.4_Å_eV": {"rev-vdW-DF2": -0.65, "RPBE": -0.67, "BEEF-vdW": -0.71, "r²SCAN+rVV10": -0.78, "range": "0.13 eV, 19% of their mean size", "signs": "agree"}, "in_rev-vdW-DF2": {"move_off_the_site_Å": 0.07, "height_over_the_clean_face's_outermost_atoms_Å": -0.68, "nearest_neighbours_Å": {"Co": [2.32, 2.36, 2.41, 2.45, 2.48, 2.55], "Si": [2.64, 2.67, 2.71, 2.77, 2.82]}, "bader_charge_e": -0.15, "largest_move_of_a_film_atom_Å": 0.11, "it_and_its_neighbours_Å": "Ru 0.00 0.00 -0.68; Co -2.23 0.04 -0.03; Co 2.27 0.06 -0.05; Co 0.95 -2.21 -0.81; Co 0.96 2.25 -0.83; Co -1.34 1.40 -2.23; Co 0.02 -0.89 -3.08; Si -1.33 -2.17 0.04; Si -1.31 2.23 -0.01; Si -2.11 -0.83 -2.16; Si 0.88 1.35 -2.93; Si 2.25 -0.83 -2.16"}}, {"site_under_the_outermost_atoms_Å": 3.0, "the_guest_lies": "in the site", "formation_energy_eV": {"rev-vdW-DF2": 2.61, "RPBE": 2.54, "BEEF-vdW": 2.6, "r²SCAN+rVV10": 2.9, "range": "0.36 eV, 14% of their mean size", "signs": "agree"}, "energy_over_that_at_4.4_Å_eV": {"rev-vdW-DF2": -0.08, "RPBE": -0.08, "BEEF-vdW": -0.08, "r²SCAN+rVV10": -0.09, "range": "0.01 eV, of values near zero", "signs": "agree"}, "in_rev-vdW-DF2": {"move_off_the_site_Å": 0.05, "height_over_the_clean_face's_outermost_atoms_Å": -2.96, "nearest_neighbours_Å": {"Co": [2.46, 2.48, 2.49, 2.5, 2.5, 2.5, 2.55], "Si": [2.56, 2.64, 2.68, 2.69, 2.7, 2.71]}, "bader_charge_e": -0.23, "largest_move_of_a_film_atom_Å": 0.28, "it_and_its_neighbours_Å": "Ru 0.00 0.00 -2.96; Co -2.30 0.14 -2.09; Co -0.99 -2.28 -3.02; Co -0.18 1.06 -0.70; Co -0.96 2.30 -2.92; Co 1.44 -1.37 -4.47; Co 2.35 0.06 -2.12; Co 0.04 0.97 -5.32; Si 1.33 -2.07 -2.22; Si -0.79 -1.30 -5.12; Si 2.13 0.84 -4.34; Si 1.30 2.22 -2.16; Si -2.15 0.88 -4.33; Si -0.90 -1.23 -0.72"}}, {"site_under_the_outermost_atoms_Å": 4.4, "the_guest_lies": "in the site", "formation_energy_eV": {"rev-vdW-DF2": 2.69, "RPBE": 2.62, "BEEF-vdW": 2.68, "r²SCAN+rVV10": 2.99, "range": "0.37 eV, 13% of their mean size", "signs": "agree"}, "in_rev-vdW-DF2": {"move_off_the_site_Å": 0.15, "height_over_the_clean_face's_outermost_atoms_Å": -4.31, "nearest_neighbours_Å": {"Co": [2.48, 2.48, 2.49, 2.49, 2.5, 2.51, 2.51], "Si": [2.57, 2.61, 2.63, 2.69, 2.7, 2.71]}, "bader_charge_e": -0.25, "largest_move_of_a_film_atom_Å": 0.32, "it_and_its_neighbours_Å": "Ru 0.00 0.00 -4.31; Co 1.41 1.42 -2.84; Co 0.03 -0.96 -2.02; Co -0.99 2.28 -4.33; Co 2.29 -0.03 -5.29; Co -2.31 -0.07 -5.27; Co -0.96 -2.31 -4.40; Co -0.06 -0.99 -6.62; Si 1.29 2.06 -5.13; Si -0.82 1.31 -2.21; Si 2.11 -0.84 -2.98; Si -2.18 -0.87 -3.01; Si 1.29 -2.22 -5.17; Si -0.88 1.27 -6.54"}}], "doubts": ["Some of these results are doubtful; see the notes after them."], "notes_on_the_results": {"doubts": ["The clean slab may be a magnet, as its test with spin gave no usable energy."]}, "run_times": ["rev-vdW-DF2 single points on a crystal at several volumes in VASP, 3 runs (2 to 8 atoms): 370 to 525 s each on 16 vCPUs (AMD EPYC).", "RPBE single points on a crystal at several volumes in VASP, 3 runs (2 to 8 atoms): 23 to 93 s each on 16 vCPUs (AMD EPYC).", "BEEF-vdW single points on a crystal at several volumes in VASP, 3 runs (2 to 8 atoms): 384 to 598 s each on 16 vCPUs (AMD EPYC).", "r²SCAN+rVV10 single points on a crystal at several volumes in VASP, 3 runs (2 to 8 atoms): 132 to 367 s each on 16 vCPUs (AMD EPYC).", "a search with the learned potential PET-MAD, 5 runs (80 atoms): 44 to 119 s each on 16 vCPUs (AMD EPYC, Intel Xeon).", "rev-vdW-DF2 relaxation of a slab in VASP, with the learned potential PET-MAD choosing the steps, 6 runs (80 atoms): 736 to 1,248 s each on 16 vCPUs (AMD EPYC, Intel Xeon).", "rev-vdW-DF2 single point on a slab in VASP, with Bader's charges by critic2, 5 runs (80 atoms): 499 to 948 s each on 16 vCPUs (AMD EPYC, Intel Xeon).", "RPBE, BEEF-vdW and r²SCAN+rVV10 single points on a slab in VASP, 5 runs (80 atoms): 2,099 to 3,698 s each on 16 vCPUs (AMD EPYC).", "rev-vdW-DF2 test for spin in VASP, 5 runs (80 atoms): 2,419 to 12,442 s each on 16 vCPUs (AMD EPYC, Intel Xeon)."]}